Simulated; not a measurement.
{"formula": "SrAg3Ge", "space_group": "I4mm", "property": "relaxed structure and formation energy", "method": {"name": "r²SCAN", "program": "dft", "known_error": "On alloys and other crystals with few anions or none in our tests, it missed measured formation enthalpies by 0.05 eV per atom and volumes by 1.5% on average. Its competing phases and elements may have used any of our builds. Put on one zero, their energies agreed within 0.13 meV per atom in nine of ten, but about one magnetic run in fifty ended in another state."}, "notes": ["A learned potential took the relaxation's first steps, and DFT finished it. No distortion of lower symmetry was looked for, except any that an order of spins or orbitals brings, so the crystal may be unstable against one.", "The hull is built from a list of measured and predicted phases of these elements, in the same method. Most of those were relaxed by a learned potential and then loosely by DFT, which in a few left the potential's cell as it was.", "In our tests the cohesive energies of 22 transition metals missed by 0.4 eV per atom on average, and a compound carries its elements' errors in proportion.", "The states at the Fermi level are averaged over about 0.1 eV.", "A label such as Ag1 counts that element's sites, in the structure's order.", "The formation energy is relative to fcc Sr (ferromagnetic in r²SCAN, unlike the real metal; the moments lower that metal by about 8 meV per Sr atom), fcc Ag and diamond Ge."], "values": {"formation_energy_eV_per_atom": -0.228, "energy_above_hull_meV_per_atom": 84, "cohesive_energy_eV_per_atom": 3.09, "band_gap_eV": 0.0, "states_at_fermi_level_per_eV_per_atom": 0.41, "unenhanced_sommerfeld_coefficient_mJ_per_K2_per_mol_of_atoms": 0.96, "density_g_per_cm3": 7.1, "volume_Å3_per_atom": 22.62, "magnetic_order": "none", "dimensions_of_bonding": 3, "is_polar": true, "nearest_neighbours_Å": {"Ag–Ge": 2.55, "Sr–Ag": 3.38}, "neighbours": {"Sr": "12 Ag (4 at 3.38, 4 at 3.50 and 4 at 3.56 Å) and 5 Ge (1 at 3.52 and 4 at 3.67 Å)", "Ag1": "1 Ge at 2.55 Å, 4 Ag at 2.79 Å and 4 Sr at 3.56 Å", "Ag2": "2 Ge at 2.58 Å, 2 Ag at 2.79 Å and 4 Sr (2 at 3.38 and 2 at 3.50 Å) [4 more Ag at 3.38 Å]", "Ge": "5 Ag (1 at 2.55 and 4 at 2.58 Å) and 5 Sr (1 at 3.52 and 4 at 3.67 Å)"}, "lowest_mixture_of_other_formulas": [{"formula": "SrAg5", "space_group": "P6/mmm", "share_of_atoms": 0.4, "formation_energy_eV_per_atom": -0.181, "structure_is_from": "the Materials Project"}, {"formula": "Sr2AgGe3", "space_group": "Fmmm", "share_of_atoms": 0.4, "formation_energy_eV_per_atom": -0.6, "structure_is_from": "OQMD"}, {"formula": "Ag", "share_of_atoms": 0.2}], "energy_above_that_mixture_meV_per_atom": 84}, "structure": {"cell": {"a": 4.784, "c": 9.884}, "sites": [["Sr", "2a", 0, 0, 0], ["Ag", "2a", 0, 0, 0.3864], ["Ag", "4b", 0, 0.5, 0.2413], ["Ge", "2a", 0, 0, 0.6442]], "relaxed_in": "r²SCAN", "before_relaxation": {"source": "a calculated one from the Alexandria database", "space_group": "I4mm", "cell": {"a": 4.717, "c": 10.457}, "sites": [["Sr", "2a", 0, 0, 0], ["Ag", "2a", 0, 0, 0.3898], ["Ag", "4b", 0, 0.5, 0.2409], ["Ge", "2a", 0, 0, 0.6353]]}}, "notes_on_the_results": {"notes": ["Another structure of this formula, one built by analogy with a form of SrAu₃Ge, in space group P4/nmm, lies 32 meV per atom below the crystal. That structure has a formation energy of −0.260 eV per atom and 22.2 Å³ per atom, and is listed with 10 atoms in its primitive cell. On its own mesh of k-points, that structure's gap is zero in r²SCAN.", "No lower state came from starting with parallel spins."]}, "run_times": {"relaxation_and_ground_state": ["The learned potential PET-MAD, first guess at the structure, which DFT may not use (5 atoms): 11 s on 4 vCPUs (AMD EPYC).", "r²SCAN single point, 5 runs (5 atoms): from 11 s to 28 s (both of those: 288 k-points, spin-polarised, light settings) on 4 vCPUs (Intel Xeon), summing to 81 s.", "r²SCAN relaxation, 2 runs (5 atoms, 400 k-points): 20 s (2 steps) and 50 s (8 steps) on 4 vCPUs (Intel Xeon).", "r²SCAN single point with band energies (5 atoms, 400 k-points, bands at 199 k-points): 25 s on 4 vCPUs (Intel Xeon).", "Together these used 12 vCPU-minutes."]}}